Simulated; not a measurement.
{"material": "amorphous Ti₀.₈Al₀.₂O₁.₉ on 3C-SiC", "family": "amorphous insulators on silicon, germanium and other cubic channels", "design": {"channel": "3C-SiC", "host": "Ti", "guest": "Al", "share": 0.2, "nitrogen": 0}, "what": "one cell of amorphous Ti₀.₈Al₀.₂O₁.₉", "formula": "Al8Ti32O76", "method": "Quenched from the melt with the learned potential PET-MAD, which also gave the vibrations, and relaxed with its cell in r²SCAN (our DFT code). The gap with vibrations is from one snapshot, so its difference from the gap at rest is noisy. A gap is at Γ. It passes over one filled level for every 20 anions, and up to as many empty ones that are spread over fewer than ten atoms. The number of empty levels that are passed over is 2 in r²SCAN, 1 in HSE06, and in dielectric-dependent PBE0 1 at rest and 2 in the snapshot. So those four gaps may not all end on the same level. With 1 empty level passed over in each, and the same filled ones, the gaps would be 3.46, 4.71, 5.32 and 4.81 eV. Our DFT code is version 0.2.0, and VASP is version 6.6.1, in our patched build r10. PET-MAD gives forces in two ways, as the gradient of its energy and by a quicker direct prediction, which needn't agree with it. This cell was quenched with the gradient, and the glasses in the method's own check against measurements with the direct forces. The optical permittivity is from r²SCAN in VASP.", "check_against_measurements": {"summary": "This method failed its check, against internal photoemission from one group on 12 channels and photoemission from seven groups on silicon. Between channels, a change in the insulator's conduction edge over the channel's valence edge was 0.68 eV off (root mean square), where 0.5 was allowed and predicting no change gives 0.70. A change of insulator was 0.69 eV off for electrons, against 0.64, and 0.87 for holes, against 0.92. Without silica, both were about twice as far off as predicting no change. Against internal photoemission, the conduction edges of insulators other than silica lay 0.5 eV too low on silicon, on average, and 0.5 eV too high on germanium. Barriers for holes were 0.7 eV too high on average, and Al₂O₃'s and HfO₂'s on silicon 0.9 to 2.3 eV too high. Nine of the alloy channels weren't compared, SiGe among them. The channel's gap, which the barrier for electrons subtracts, is unchecked, as are the density, the permittivity and the bonds.", "properties": {}}, "caveats": ["By our own rule, a cell is partly crystallised if its cations' strongest Bragg peak is over half a perfect crystal's. Glassy ones have 0.15 to 0.4 of it, and some lie between.", "The hybrid's gaps of these glasses can miss those of real films by about 2 eV either way. Silica's is 9.9 eV against a measured 8.9 (Afanas'ev and Stesmans, 2000)."], "quench_ps": 14.1, "partly_crystallised": false, "density_g_cm3": 3.162, "optical_permittivity_zz": 4.278, "gap_ev": {"r2scan": 3.481, "hse06": 4.706, "dielectric_dependent_pbe0": 5.317, "dielectric_dependent_pbe0_with_vibrations": 4.905}, "cations": {"Al": {"anions_around": 4.5, "median_bond_angstrom": 1.799}, "Ti": {"anions_around": 5.156, "median_bond_angstrom": 1.89}}, "largest_force_left_ev_angstrom": 0.048, "structure_from_learned_potential": {"lattice_angstrom": [[11.665, 0.0, 0.0], [0.0, 11.665, 0.0], [0.0, 0.0, 11.665]], "sites_fractional": [["O", 0.8331, 0.4839, 0.2104], ["Ti", 0.2292, 0.9003, 0.753], ["O", 0.7086, 0.2344, 0.8], ["Ti", 0.6694, 0.2366, 0.4368], ["Ti", 0.273, 0.9973, 0.4515], ["O", 0.8508, 0.8027, 0.7325], ["O", 0.2825, 0.8712, 0.8943], ["Ti", 0.5498, 0.0235, 0.4058], ["Al", 0.3351, 0.7497, 0.5966], ["O", 0.1706, 0.7275, 0.0738], ["O", 0.5293, 0.6901, 0.0466], ["O", 0.155, 0.3226, 0.9341], ["O", 0.7114, 0.082, 0.4172], ["O", 0.6255, 0.6523, 0.8283], ["Ti", 0.8808, 0.8689, 0.0857], ["O", 0.866, 0.0239, 0.0817], ["O", 0.7641, 0.6208, 0.0024], ["Ti", 0.9681, 0.5271, 0.6406], ["O", 0.938, 0.8076, 0.9595], ["O", 0.4371, 0.518, 0.317], ["O", 0.9759, 0.1282, 0.2683], ["Ti", 0.2158, 0.398, 0.8152], ["O", 0.6814, 0.8618, 0.8812], ["Ti", 0.7161, 0.7782, 0.271], ["O", 0.124, 0.1159, 0.6985], ["O", 0.4516, 0.8072, 0.7005], ["Ti", 0.754, 0.9297, 0.7634], ["Al", 0.1038, 0.4339, 0.4247], ["O", 0.4099, 0.4159, 0.5309], ["Ti", 0.4181, 0.4163, 0.6859], ["O", 0.9465, 0.2256, 0.756], ["Al", 0.4809, 0.9549, 0.6861], ["Ti", 0.1291, 0.224, 0.3168], ["O", 0.9172, 0.9442, 0.3925], ["O", 0.2357, 0.7432, 0.7164], ["Ti", 0.81, 0.3113, 0.7059], ["O", 0.0745, 0.9118, 0.7858], ["O", 0.2261, 0.493, 0.1505], ["O", 0.8639, 0.0195, 0.8186], ["O", 0.0505, 0.5507, 0.5034], ["Ti", 0.2236, 0.222, 0.0314], ["O", 0.3956, 0.9787, 0.3474], ["Ti", 0.8293, 0.7596, 0.5641], ["O", 0.5159, 0.2115, 0.945], ["Ti", 0.4405, 0.8783, 0.2226], ["O", 0.2775, 0.8936, 0.5734], ["Ti", 0.3638, 0.5426, 0.4525], ["Ti", 0.1031, 0.7183, 0.4399], ["O", 0.5209, 0.976, 0.5425], ["O", 0.9992, 0.5539, 0.0487], ["O", 0.029, 0.6605, 0.7552], ["O", 0.946, 0.1414, 0.539], ["Ti", 0.5696, 0.1752, 0.8057], ["Ti", 0.3264, 0.9497, 0.0206], ["O", 0.5908, 0.897, 0.2949], ["O", 0.0945, 0.6784, 0.2898], ["O", 0.5972, 0.0222, 0.7566], ["O", 0.1287, 0.1949, 0.1507], ["O", 0.6644, 0.7492, 0.6156], ["Ti", 0.8676, 0.5999, 0.114], ["O", 0.2669, 0.2818, 0.2989], ["O", 0.9376, 0.3746, 0.6062], ["O", 0.1505, 0.8695, 0.3698], ["O", 0.2061, 0.5591, 0.9004], ["O", 0.8715, 0.7354, 0.1982], ["O", 0.7178, 0.2782, 0.5763], ["O", 0.7846, 0.9432, 0.5955], ["O", 0.7673, 0.7693, 0.413], ["O", 0.0298, 0.907, 0.182], ["Ti", 0.6588, 0.7365, 0.9724], ["Ti", 0.0443, 0.2325, 0.6141], ["Ti", 0.5046, 0.6123, 0.1799], ["O", 0.6007, 0.4285, 0.9358], ["O", 0.0493, 0.1136, 0.9585], ["O", 0.3422, 0.3007, 0.0938], ["O", 0.4623, 0.4674, 0.1203], ["O", 0.4693, 0.9298, 0.0771], ["O", 0.275, 0.907, 0.1663], ["Al", 0.3242, 0.1645, 0.6727], ["Ti", 0.8795, 0.3436, 0.2427], ["Ti", 0.8455, 0.032, 0.4886], ["Ti", 0.3303, 0.4153, 0.2272], ["O", 0.8901, 0.2714, 0.1049], ["O", 0.7225, 0.8351, 0.1012], ["O", 0.2943, 0.0931, 0.9818], ["O", 0.238, 0.48, 0.3769], ["O", 0.2535, 0.295, 0.7025], ["O", 0.7579, 0.2997, 0.3284], ["O", 0.8435, 0.6085, 0.5964], ["O", 0.3784, 0.3935, 0.8651], ["O", 0.3537, 0.0263, 0.7373], ["O", 0.0261, 0.3658, 0.3091], ["O", 0.2489, 0.6772, 0.4901], ["Ti", 0.1508, 0.5781, 0.0433], ["Al", 0.1748, 0.6094, 0.7588], ["Al", 0.0375, 0.9875, 0.3176], ["Ti", 0.0084, 0.0848, 0.8145], ["O", 0.5539, 0.4971, 0.7035], ["O", 0.3104, 0.1183, 0.5296], ["O", 0.464, 0.2382, 0.7018], ["O", 0.447, 0.6514, 0.5519], ["O", 0.1498, 0.0768, 0.3777], ["O", 0.0991, 0.4675, 0.7302], ["O", 0.79, 0.4506, 0.768], ["Ti", 0.555, 0.6795, 0.6792], ["Al", 0.9768, 0.79, 0.8121], ["O", 0.5278, 0.181, 0.401], ["O", 0.6423, 0.6459, 0.247], ["Al", 0.6579, 0.5036, 0.8217], ["Ti", 0.9676, 0.1381, 0.1054], ["Ti", 0.4734, 0.3626, 0.9844], ["Ti", 0.1475, 0.8048, 0.2073], ["O", 0.1203, 0.2939, 0.486], ["O", 0.9866, 0.7722, 0.527], ["O", 0.4094, 0.7296, 0.2385], ["O", 0.305, 0.5244, 0.7061]]}, "structure_after_r2scan": {"lattice_angstrom": [[11.441, -0.057, 0.134], [-0.057, 11.757, -0.435], [0.134, -0.435, 11.588]], "sites_fractional": [["O", 0.8153, 0.4757, 0.1863], ["Ti", 0.2455, 0.8938, 0.7602], ["O", 0.7155, 0.2508, 0.813], ["Ti", 0.6657, 0.2338, 0.4467], ["Ti", 0.2772, 0.9853, 0.4511], ["O", 0.8633, 0.8123, 0.7398], ["O", 0.3096, 0.8753, 0.8986], ["Ti", 0.5496, 0.0164, 0.4018], ["Al", 0.3429, 0.7495, 0.5928], ["O", 0.1805, 0.6837, 0.0778], ["O", 0.5175, 0.7487, 0.0895], ["O", 0.1568, 0.3645, 0.9458], ["O", 0.7139, 0.0803, 0.4167], ["O", 0.5946, 0.6748, 0.8516], ["Ti", 0.9148, 0.8487, 0.0938], ["O", 0.9011, 0.997, 0.066], ["O", 0.7424, 0.6211, 0.9844], ["Ti", 0.9542, 0.5345, 0.6429], ["O", 0.9544, 0.7797, 0.9602], ["O", 0.4292, 0.5205, 0.3149], ["O", 0.0051, 0.0976, 0.2516], ["Ti", 0.213, 0.3973, 0.8], ["O", 0.6823, 0.8781, 0.8968], ["Ti", 0.717, 0.7679, 0.2725], ["O", 0.0796, 0.0974, 0.6734], ["O", 0.4482, 0.8179, 0.7046], ["Ti", 0.7535, 0.9271, 0.7657], ["Al", 0.0947, 0.4276, 0.4326], ["O", 0.4456, 0.411, 0.5234], ["Ti", 0.446, 0.4202, 0.6817], ["O", 0.9432, 0.246, 0.7569], ["Al", 0.4857, 0.9599, 0.6832], ["Ti", 0.1288, 0.212, 0.3199], ["O", 0.9223, 0.9369, 0.3772], ["O", 0.2441, 0.7344, 0.7151], ["Ti", 0.8042, 0.3321, 0.7097], ["O", 0.0926, 0.9051, 0.7977], ["O", 0.1963, 0.4737, 0.162], ["O", 0.8552, 0.0343, 0.8203], ["O", 0.0473, 0.5532, 0.5087], ["Ti", 0.2049, 0.2393, 0.0254], ["O", 0.3988, 0.9683, 0.3405], ["Ti", 0.8314, 0.7658, 0.564], ["O", 0.5066, 0.2213, 0.934], ["Ti", 0.4499, 0.8725, 0.1975], ["O", 0.283, 0.8882, 0.5761], ["Ti", 0.3691, 0.5289, 0.4648], ["Ti", 0.1119, 0.7142, 0.4427], ["O", 0.5258, 0.9686, 0.5381], ["O", 0.9881, 0.5381, 0.0233], ["O", 0.0319, 0.6552, 0.7455], ["O", 0.9293, 0.1554, 0.5202], ["Ti", 0.5779, 0.1849, 0.7994], ["Ti", 0.3354, 0.9719, 0.0218], ["O", 0.595, 0.8879, 0.2894], ["O", 0.1059, 0.6625, 0.296], ["O", 0.6047, 0.0284, 0.754], ["O", 0.1119, 0.2298, 0.1482], ["O", 0.669, 0.7752, 0.6516], ["Ti", 0.8531, 0.5859, 0.0928], ["O", 0.2673, 0.2707, 0.2915], ["O", 0.9257, 0.3783, 0.6008], ["O", 0.1618, 0.8593, 0.3759], ["O", 0.2112, 0.5612, 0.8847], ["O", 0.8714, 0.7098, 0.194], ["O", 0.6986, 0.2863, 0.5925], ["O", 0.7977, 0.9429, 0.5961], ["O", 0.761, 0.766, 0.4186], ["O", 0.056, 0.8684, 0.1813], ["Ti", 0.6516, 0.7661, 0.9906], ["Ti", 0.0361, 0.2324, 0.6092], ["Ti", 0.4759, 0.6222, 0.1934], ["O", 0.5966, 0.4387, 0.9378], ["O", 0.051, 0.1479, 0.9519], ["O", 0.3404, 0.309, 0.0866], ["O", 0.4303, 0.5013, 0.101], ["O", 0.4805, 0.969, 0.0838], ["O", 0.2846, 0.9008, 0.1496], ["Al", 0.3357, 0.164, 0.672], ["Ti", 0.8629, 0.3507, 0.2494], ["Ti", 0.848, 0.0255, 0.481], ["Ti", 0.3137, 0.4129, 0.2275], ["O", 0.8637, 0.2442, 0.1298], ["O", 0.7414, 0.8329, 0.1118], ["O", 0.2749, 0.1035, 0.9867], ["O", 0.2389, 0.4623, 0.3916], ["O", 0.2258, 0.2616, 0.7148], ["O", 0.7435, 0.3159, 0.345], ["O", 0.8343, 0.6147, 0.5947], ["O", 0.3806, 0.3976, 0.8476], ["O", 0.3583, 0.0346, 0.7403], ["O", 0.0087, 0.3593, 0.3201], ["O", 0.2588, 0.6677, 0.4888], ["Ti", 0.1447, 0.5358, 0.0256], ["Al", 0.1801, 0.6016, 0.7443], ["Al", 0.0572, 0.9648, 0.3102], ["Ti", 0.9931, 0.1079, 0.8085], ["O", 0.5677, 0.5145, 0.7138], ["O", 0.3167, 0.1111, 0.5306], ["O", 0.4699, 0.2456, 0.6946], ["O", 0.458, 0.6477, 0.5598], ["O", 0.1616, 0.0673, 0.375], ["O", 0.0984, 0.4588, 0.7174], ["O", 0.7942, 0.4757, 0.7759], ["Ti", 0.5548, 0.6913, 0.6951], ["Al", 0.9906, 0.7888, 0.8122], ["O", 0.5258, 0.173, 0.4066], ["O", 0.628, 0.6437, 0.2461], ["Al", 0.6677, 0.5378, 0.8549], ["Ti", 0.9698, 0.1333, 0.1025], ["Ti", 0.4635, 0.3739, 0.9755], ["Ti", 0.1888, 0.768, 0.2082], ["O", 0.1196, 0.2889, 0.483], ["O", 0.9864, 0.7756, 0.5264], ["O", 0.3633, 0.7318, 0.2445], ["O", 0.3074, 0.506, 0.6827]]}, "run_times": ["r²SCAN and HSE06 on the channel's crystal in our DFT code (8 atoms): 9 s on 16 vCPUs (AMD EPYC).", "melt and quench of the insulator on the channel with PET-MAD, 10 runs (237 atoms): 844 to 1,895 s each on 16 vCPUs (AMD EPYC, Intel Xeon).", "r²SCAN relaxation of the stack in our DFT code, 10 runs (237 atoms): 111 to 315 s each on 16 vCPUs (AMD EPYC, Intel Xeon).", "melt, quench and vibrations of the glass with PET-MAD, on its energy's gradient, 6 runs (116 atoms): 3,878 to 4,154 s each on 4 vCPUs (AMD EPYC).", "r²SCAN relaxation of the glass in our DFT code, 6 runs (116 atoms): 166 to 371 s each on 16 vCPUs (AMD EPYC).", "levels of the glass in our DFT code, once with HSE06 and twice with dielectric-dependent PBE0, 6 runs (116 atoms): 384 to 989 s each on 16 vCPUs (AMD EPYC, Intel Xeon)."]}